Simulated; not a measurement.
{"formula": "MnC8O5NH12", "space_group": "P-1", "property": "a calculation that gave no result", "of": {"calculation": "the peeling of one layer"}, "method": {"name": "the peeling of one layer, for the crystal as relaxed in r²SCAN+rVV10", "program": "The DFT code for the ground state"}, "notes": ["The remaining notes are on the crystal's structure and ground state.", "Without a U, the gap in r²SCAN+rVV10 of a compound with moments on an open d shell can be several times too narrow.", "r²SCAN+rVV10 can choose the wrong magnetic order, or give one to a crystal that really has none."], "structure": {"cell": {"a": 6.412, "b": 7.955, "c": 10.248, "alpha": 100.66, "beta": 102.93, "gamma": 105.63}, "sites": [["N", "2i", 0.0508, 0.2819, 0.0418], ["H", "2i", 0.0184, 0.5108, 0.8386], ["H", "2i", 0.06, 0.4021, 0.3783], ["H", "2i", 0.051, 0.9889, 0.7633], ["H", "2i", 0.2553, 0.205, 0.83], ["H", "2i", 0.2442, 0.6479, 0.9893], ["H", "2i", 0.2454, 0.4579, 0.6912], ["H", "2i", 0.1829, 0.7308, 0.8404], ["H", "2i", 0.3431, 0.491, 0.1672], ["H", "2i", 0.2493, 0.0463, 0.9296], ["H", "2i", 0.2837, 0.2914, 0.225], ["H", "2i", 0.3958, 0.5508, 0.584], ["H", "2i", 0.3921, 0.2962, 0.0808], ["Mn", "2i", 0.3982, 0.9693, 0.3541], ["C", "2i", 0.0218, 0.8393, 0.0813], ["C", "2i", 0.039, 0.4165, 0.4821], ["C", "2i", 0.1091, 0.6483, 0.9035], ["C", "2i", 0.1431, 0.0961, 0.8579], ["C", "2i", 0.1479, 0.7505, 0.5205], ["C", "2i", 0.2598, 0.4342, 0.5859], ["C", "2i", 0.281, 0.3434, 0.1331], ["C", "2i", 0.3357, 0.2707, 0.5562], ["O", "2i", 0.1448, 0.7891, 0.4063], ["O", "2i", 0.2299, 0.896, 0.1452], ["O", "2i", 0.2876, 0.1842, 0.4309], ["O", "2i", 0.2976, 0.8351, 0.6342], ["O", "2i", 0.4496, 0.2341, 0.6578]], "relaxed_in": "r²SCAN+rVV10", "starting_structure": "a measured one from the Crystallography Open Database"}, "ground_state": {"method": "r²SCAN+rVV10", "program": "dft", "energy_above_hull_meV_per_atom": 122, "magnetic_order": "antiferromagnetic"}, "notes_on_the_results": {"notes": ["The crystal's layers are hooked into each other, so they can't be taken apart."]}}